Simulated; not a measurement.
{"formula": "Zn2Si2AsP3", "space_group": "C2", "property": "quasiparticle band gap", "method": {"name": "G₀W₀ from r²SCAN, without phonons or spin–orbit coupling, but for the values that name the coupling", "program": "dft", "known_error": "In our tests on 44 semiconductors without heavy atoms, none an oxide, G₀W₀ from r²SCAN missed the measured band gap by 0.15 eV on average, and was more often too wide."}, "notes": ["Those differ slightly, which adds to the error of any difference between the runs, and can by itself fail a check.", "For the gap with spin–orbit coupling, each band edge is moved as the coupling moves it in r²SCAN.", "The DFT code gives the quasiparticle levels, and our own scripts extrapolate them in plane waves and k-points and interpolate them onto a denser mesh of k-points.", "Coordinates of k are in the reciprocal axes of the conventional cell."], "caution": "Some of these results are doubtful; see the notes after them.", "values": {"band_gap_eV": 2.04, "gap_type": "direct, or nearly so", "valence_top_at": "Γ", "conduction_bottom_at": "Γ", "least_direct_gap_eV": 2.04, "numerical_error_eV": 0.06, "quasiparticle_weight_at_valence_top": 0.78, "quasiparticle_weight_at_conduction_bottom": 0.8, "gap_between_the_same_states_in_r²SCAN_eV": 1.49, "gap_between_the_same_states_with_bare_exchange_eV": 6.9, "band_gap_with_spin_orbit_eV": 2.03, "least_direct_gap_with_spin_orbit_eV": 2.03}, "structure": {"cell": {"a": 11.868, "b": 5.424, "c": 5.442, "beta": 116.99}, "sites": [["Zn", "4c", 0.1287, 0, 0.8703], ["Si", "4c", 0.1268, 0.5136, 0.3822], ["As", "2a", 0, 0.2696, 0], ["P", "2b", 0, 0.7427, 0.5], ["P", "4c", 0.2499, 0.7595, 0.268]], "relaxed_in": "r²SCAN", "starting_structure": "a calculated one from the Materials Project"}, "ground_state": {"method": "r²SCAN", "program": "dft", "energy_above_hull_meV_per_atom": 4, "band_gap_eV": 1.49, "magnetic_order": "none"}, "notes_on_the_results": {"notes": ["Other k-points, in another valley or along a flat band, lie so near an edge in energy that whether the gap is direct is too close to tell. Taken at face value, the conduction band is 0.02 eV higher at a point near k = (1, 0.12, 0) than at Γ.", "On 72 k-points, with the screening and the empty bands cut off at 100 eV, G₀W₀'s gap is an unconverged 1.87 eV. Extrapolating the mesh, from 32 and 72 points, changes that by +0.01 eV. Extrapolating the basis, by runs with harder PAW files and cutoffs of up to 260 eV on a coarser mesh, and by a remainder that is fitted to higher cutoffs in small cells, changes it by +0.16 eV. The numerical error is about ±0.06 eV, mostly from the basis.", "Spin–orbit coupling changes r²SCAN's gap by under 0.02 eV."]}, "run_times": {"this_property": ["G₀W₀@r²SCAN quasiparticle energies with their ground state, 2 runs (8 atoms, 385 bands, 100 eV screening cutoff): 9 s (4 k-points) and 40 s (32 k-points) on 4 vCPUs (AMD EPYC).", "G₀W₀@r²SCAN quasiparticle energies with their ground state (8 atoms, 72 k-points, 385 bands, 100 eV screening cutoff): 30 s on 16 vCPUs (AMD EPYC).", "G₀W₀@r²SCAN quasiparticle energies with their ground state, 3 runs (8 atoms, 4 k-points): from 35 s (420 bands, 105 eV screening cutoff) to 5.7 min (1,525 bands, 260 eV screening cutoff) on 4 vCPUs (AMD EPYC), summing to 7.5 min.", "r²SCAN single point with band energies (8 atoms, 60 k-points, bands at 28 k-points): 12 s on 4 vCPUs (AMD EPYC).", "r²SCAN+SOC single point with band energies (8 atoms, 60 k-points, with a search for the band edges over many further k-points): 12 s on 16 vCPUs (AMD EPYC).", "Together these used 45 vCPU-minutes."]}}